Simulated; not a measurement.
{"formula": "V2O3F3", "space_group": "P1", "property": "surface energy and band edges", "of": {"face": "(0 0 1)", "terminations": ["OF (out of OF2), with V at 1.06 Å, O2F at 2.12 Å, V at 3.16 Å, OF2 at 4.23 Å and V at 5.40 Å beneath it as cut", "F (out of OF2), with V at 1.34 Å beneath it as cut"]}, "method": {"name": "r²SCAN+U (U = 1 eV on V) on a slab", "program": "dft"}, "notes": ["The cut shares one plane's atoms unevenly between the two sides, and a face that ends in a whole plane can have very different values.", "The cut breaks 8.7 V–F (2.10 to 2.13 Å) and 4.4 V–O (2.14 Å) bonds per nm², for the two new faces together.", "The slab's two sides differ, so its energy and stress are their means, and any pair of numbers is in the order of the terminations.", "With a U, the d or f electrons at a face may have several states, and no other was sought.", "The slab is bare and stoichiometric. A learned potential (PET-OMat) chose its cut.", "The remaining notes are on the crystal's structure and ground state.", "r²SCAN+U can choose the wrong magnetic order, or give one to a crystal that really has none.", "A U can give moments to a compound with one d electron that really has none, as it does the metal SrVO₃, and VO₂, whose ions really pair."], "caution": "Some of these results are doubtful; see the notes after them.", "structure": {"cell": {"a": 5.115, "b": 5.159, "c": 12.969, "alpha": 90.03, "beta": 90.36, "gamma": 119.58}, "sites": [["V", "1a", 0, 0, 0], ["V", "1a", 0.0187, 0.002, 0.4947], ["V", "1a", 0.3248, 0.6355, 0.8377], ["V", "1a", 0.3983, 0.6667, 0.3248], ["V", "1a", 0.7056, 0.3033, 0.655], ["V", "1a", 0.7373, 0.3437, 0.172], ["O", "1a", 0.0195, 0.4374, 0.2545], ["O", "1a", 0.0618, 0.5898, 0.7571], ["O", "1a", 0.1563, 0.3508, 0.9184], ["O", "1a", 0.3949, 0.1112, 0.5905], ["O", "1a", 0.5962, 0.5869, 0.246], ["O", "1a", 0.7295, 0.9159, 0.4186], ["O", "1a", 0.7409, 0.7885, 0.9186], ["O", "1a", 0.8172, 0.0989, 0.0829], ["O", "1a", 0.9518, 0.2473, 0.5897], ["F", "1a", 0.1527, 0.758, 0.4256], ["F", "1a", 0.3123, 0.9247, 0.9209], ["F", "1a", 0.311, 0.3419, 0.4198], ["F", "1a", 0.4012, 0.2574, 0.0816], ["F", "1a", 0.4422, 0.0114, 0.2521], ["F", "1a", 0.4932, 0.4619, 0.7548], ["F", "1a", 0.6331, 0.03, 0.7586], ["F", "1a", 0.8069, 0.6765, 0.5922], ["F", "1a", 0.985, 0.6836, 0.0815]], "relaxed_in": "r²SCAN+U (U = 1 eV on V)", "starting_structure": "a calculated one from the Materials Project", "slab": {"atoms": 96, "thickness_A": 25.9, "surface_cell": {"a": 5.11, "b": 8.97, "gamma": 89.9}}}, "values": {"mean_surface_energy_J_per_m2": null, "ionisation_energy_eV": null, "electron_affinity_eV": null}, "ground_state": {"method": "r²SCAN+U", "program": "dft", "energy_above_hull_meV_per_atom": 11, "magnetic_order": "antiferromagnetic"}, "notes_on_the_results": {"notes": ["Those differ slightly, which adds to the error of any difference between the runs, and can by itself fail a check.", "As cut, the slab has an electric field inside, from a polar cut or from charge that passes between its sides, and it wasn't relaxed. Another termination of this face needn't have one. Such a field tilts a slab's levels, and makes its energy depend on its thickness. So its figures are unreliable, and none is given as a value.", "The remaining notes are on the crystal's structure and ground state.", "Another structure of this formula, one built by analogy in space group P-1, is large and not calculated here, and lies about 6 meV per atom below the crystal by learned potentials' estimate. The estimate rests on a structure that a learned potential relaxed, and DFT didn't."], "on_the_method": {"known_error": "None applies, since it gives no value."}}, "run_times": {"this_property": ["The learned potential PET-OMat, first guess at the structure, which DFT may not use (48 atoms): 12 s on 4 vCPUs (Intel Xeon).", "The learned potential PET-OMat, screening and relaxations of candidate slabs, 8 runs: from 8 s (at most 96 atoms) to 27 min (at most 200 atoms, 13 faces) on 16 vCPUs (AMD EPYC), summing to 60 min.", "r²SCAN+U single point, 11 runs (spin-polarised): from 22 s (48 atoms, 24 k-points) to 11 min (48 atoms, 396 k-points) on 16 vCPUs, summing to 48 min.", "r²SCAN+U single point, 2 runs (spin-polarised, cell with vacuum): 18 min (96 atoms, 77 k-points) and 91 min (240 atoms, 22 k-points) on 32 vCPUs.", "r²SCAN+U single point, with its SCF unconverged, 4 runs (spin-polarised, cell with vacuum): from 70 min (240 atoms, 4 k-points) to 4.6 h (96 atoms, 77 k-points) on 32 vCPUs, summing to 10 h.", "r²SCAN+U single point, out of memory, 4 runs (spin-polarised, cell with vacuum): from 24 s (96 atoms, 77 k-points) to 50 s (240 atoms, 4 k-points) on 32 vCPUs (Intel Xeon), summing to 2.5 min.", "r²SCAN+U single point, 6 runs (spin-polarised, cell with vacuum): from 37 min (144 atoms, 8 k-points) to 3.6 h (144 atoms, 44 k-points) on 32 vCPUs, summing to 11 h.", "r²SCAN+U single point with band energies (48 atoms, 16 k-points, bands at 1 k-point, spin-polarised): 18 s on 16 vCPUs (AMD EPYC).", "HSE06 single point with band energies (48 atoms, 16 k-points, bands at 2 k-points, spin-polarised): 1.7 min on 32 vCPUs (AMD EPYC).", "Together these used 750 vCPU-hours.", "These runs were for 7 cuts of its faces together."]}}